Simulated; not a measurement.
{"series": "Capture at the (+2/+1) level of defects on a site of O in rock-salt MgO", "what_changes": "the atom that is put in", "about": "These values are gathered from the members' own records, and the series may have further members that aren't given here. A pair of members is compared in the methods that have both. The methods disagree on it if two put it in opposite orders, each by more than any stated margin, and it's otherwise too close to tell if one is within that margin. Signs are counted likewise. A percentage is null where the mean size is within the margin. Agreement between methods doesn't show that they're right.", "quantities": [{"quantity": "the level above the valence band, in eV", "methods_and_checks": ["DFT, in supercells of 120 to 224 sites, with the screened hybrid HSE06, r²SCAN with 1/ε∞ of exact exchange (DD-r²SCAN), the middle-range hybrid HISS and plain r²SCAN. Each has its own band edges and its own curves, along the line between the two charges' minima. A small v is a vacancy. HSE06's levels passed their lab check, missing 55 measured ones, mostly in Si, Ge and GaN, by 0.13 eV on average (10% of the gap), while HISS's and r²SCAN's failed it. HSE06's differences within a host missed by 0.14 eV, nearly their own mean size, its only three in oxides were about 0.4 eV too shallow, and no gate oxide or silicon nitride was checked."], "members": [{"member": "v_O", "HSE06": 2.56, "DD-r²SCAN": 3.62, "HISS": 3.21, "r²SCAN": 1.77}, {"member": "C_O", "note": "+2 is never the stable charge. Its own record has further notes.", "HSE06": 1.25, "DD-r²SCAN": 2.15, "HISS": 1.78, "r²SCAN": 0.14}, {"member": "N_O", "note": "+2 is never the stable charge. Its own record has further notes. It's outside the gap in r²SCAN.", "HSE06": 0.13, "HISS": 0.65}, {"member": "P_O", "note": "+2 is never the stable charge. Its own record has further notes.", "HSE06": 1.74, "DD-r²SCAN": 2.77, "HISS": 2.35, "r²SCAN": 0.77}, {"member": "S_O", "note": "Its own record has further notes. It's outside the gap in r²SCAN.", "HSE06": 0.46, "DD-r²SCAN": 1.47}]}, {"quantity": "the mean of the two charges' relaxation energies, in eV", "methods_and_checks": ["DFT, in supercells of 120 to 224 sites, with the screened hybrid HSE06, r²SCAN with 1/ε∞ of exact exchange (DD-r²SCAN), the middle-range hybrid HISS and plain r²SCAN. Each has its own band edges and its own curves, along the line between the two charges' minima. A small v is a vacancy. These missed their lab check: 20 in HSE06, mostly in GaN, were too large by 0.17 eV on average (53% of their mean), as an offset and not a factor, though changes within a host were good to 28%."], "members": [{"member": "v_O", "HSE06": 1.23, "DD-r²SCAN": 1.31, "HISS": 1.33, "r²SCAN": 1.2}, {"member": "C_O", "note": "+2 is never the stable charge. Its own record has further notes. HSE06's, DD-r²SCAN's, HISS's and r²SCAN's rest on an extended curve.", "HSE06": 4.25, "HISS": 4.21}, {"member": "N_O", "note": "+2 is never the stable charge. Its own record has further notes. HSE06's, DD-r²SCAN's, HISS's and r²SCAN's rest on an extended curve.", "DD-r²SCAN": 4.02, "HISS": 4.31}, {"member": "P_O", "note": "+2 is never the stable charge. Its own record has further notes.", "HSE06": 2.54, "DD-r²SCAN": 2.76, "HISS": 2.84, "r²SCAN": 2.26}, {"member": "S_O", "note": "Its own record has further notes. HSE06's and r²SCAN's rest on an extended curve.", "HSE06": 2.55, "DD-r²SCAN": 2.95, "HISS": 3.01}]}, {"quantity": "the classical barrier to capturing an electron, in eV, where the level is in the gap and the curves give one under 2.5", "methods_and_checks": ["DFT, in supercells of 120 to 224 sites, with the screened hybrid HSE06, r²SCAN with 1/ε∞ of exact exchange (DD-r²SCAN), the middle-range hybrid HISS and plain r²SCAN. Each has its own band edges and its own curves, along the line between the two charges' minima. A small v is a vacancy. These missed their lab check: half of 16 in HSE06 were 0.12 to 2.3 eV where the measured activation energy is under 0.09, so a high one doesn't show that the real capture is slow."], "members": [{"member": "v_O"}, {"member": "C_O", "note": "+2 is never the stable charge. Its own record has further notes. HSE06's, HISS's and r²SCAN's rest on an extended curve.", "HSE06": 0.07, "r²SCAN": 0.02}, {"member": "N_O", "note": "+2 is never the stable charge. Its own record has further notes. HSE06's is 0.0 to 0.2, by where the extension begins. In HSE06 the range of the electron's barrier includes an extension from a point at which two orbitals seem to mix, which tends to be too high. In DD-r²SCAN and HISS the carrier moves to other atoms on the way to the conduction band, and the curves follow it."}, {"member": "P_O", "note": "+2 is never the stable charge. Its own record has further notes."}, {"member": "S_O", "note": "Its own record has further notes."}]}, {"quantity": "the classical barrier to capturing a hole, in eV, where the level is in the gap and the curves give one under 2.5", "methods_and_checks": ["DFT, in supercells of 120 to 224 sites, with the screened hybrid HSE06, r²SCAN with 1/ε∞ of exact exchange (DD-r²SCAN), the middle-range hybrid HISS and plain r²SCAN. Each has its own band edges and its own curves, along the line between the two charges' minima. A small v is a vacancy. These missed their lab check: half of 16 in HSE06 were 0.12 to 2.3 eV where the measured activation energy is under 0.09, so a high one doesn't show that the real capture is slow."], "members": [{"member": "v_O", "r²SCAN": 0.08}, {"member": "C_O", "note": "+2 is never the stable charge. Its own record has further notes. HSE06's, DD-r²SCAN's, HISS's and r²SCAN's rest on an extended curve."}, {"member": "N_O", "note": "+2 is never the stable charge. Its own record has further notes. HSE06's rests on an extended curve."}, {"member": "P_O", "note": "+2 is never the stable charge. Its own record has further notes.", "HSE06": 0.0}, {"member": "S_O", "note": "Its own record has further notes."}]}]}